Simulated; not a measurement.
{"formula": "MgTi2O5", "space_group": "Cmcm", "property": "Bader charges", "method": {"name": "r²SCAN, with Bader's analysis of the density", "program": "our DFT code", "known_error": "In our tests on over 100 crystals, our DFT code's and VASP's mean charges of an element differed by 0.01 e in the median, and by about 0.3 e at most, in perchlorates, where our DFT code's match a calculation with all the electrons."}, "notes": ["Sites are numbered by element in the order of the structure's list, and are given only where an element's atoms differ by 0.05 e or more.", "A Bader charge is not an oxidation state: in a salt it's usually smaller, and in an alloy it also counts how the atoms share the space.", "Our own script averages the atoms' charges, and gives any maximum of the density on a bond between two like atoms of a non-metal or metalloid to those atoms.", "The remaining notes are on the crystal's structure and ground state.", "In a wide-gap oxide of Ti, V, Nb, Ta, Mo or W, the gap in r²SCAN is typically 0 to 15% below the measured edge of absorption, by our tests."], "values": {"mean_charges_e": {"Mg": 1.77, "Ti": 2.34, "O": -1.29}, "charges_of_unlike_sites_e": {"O1": -1.42, "O2": -1.22, "O3": -1.3}, "mean_basin_volumes_Å3": {"Mg": 4.7, "Ti": 7.0, "O": 14.4}}, "structure": {"cell": {"a": 3.728, "b": 9.724, "c": 10.015}, "sites": [["Mg", "4c", 0, 0.196, 0.25], ["Ti", "8f", 0, 0.1328, 0.5672], ["O", "4c", 0, 0.7833, 0.25], ["O", "8f", 0, 0.0465, 0.113], ["O", "8f", 0, 0.3137, 0.0623]], "relaxed_in": "r²SCAN", "starting_structure": "a calculated one from the Materials Project"}, "ground_state": {"method": "r²SCAN", "program": "our DFT code", "energy_above_hull_meV_per_atom": 0, "magnetic_order": "none"}, "run_times": {"this_property": ["Our DFT code, r²SCAN single point with Bader charges (16 atoms, 240 k-points): 23 s on 4 vCPUs (Intel Xeon)."]}}